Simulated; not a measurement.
{"material": "I-42m Zr₃GeO₈(101) on P4/mmm TiAl(101)", "what": "A dielectric film's permittivity, and the inverse capacitance of its ideal interface, calculated in r²SCAN+rVV10", "check_against_measurements": "The interface capacitance from this method failed its check against measurements, so it is only an ideal, abrupt interface's and shouldn't be taken for a real device's. On six measured capacitors it did worse than guessing, being about 60 m²/F too low for two of amorphous Al₂O₃, for which sapphire stood in, and from 7 too low to 9 too high for the others. The permittivities were far better than guessing, but also missed the bars that were set beforehand: the static one through a few crystals with soft modes, and the electronic one narrowly.", "cell": {"method": "Both lattices are from r²SCAN+rVV10 in VASP, and the electrode is strained to fit the film. This is the pair's smallest fit, whose faces needn't be those that would grow. The learned potential PET-MAD, with D3's dispersion, relaxed 48 placings and chose the endings and how the two lie. r²SCAN+rVV10 in our DFT code then relaxed the stack to 0.01 eV/Å, within any symmetry that it nearly had, and with the electrode's last 3 Å held where that potential left it. The DFT runs have no spin. It wasn't searched for unstable modes, and nothing tests whether the two would react.", "film": {"bulk_lattice_lengths_A": [5.009, 5.009, 10.454], "atoms": 120, "thickness_between_outer_atoms_A": 22.4, "plane_at_the_interface_before_relaxing": "2 Zr and 2 O"}, "electrode": {"bulk_lattice_lengths_A": [2.806, 2.806, 4.061], "atoms": 40, "thickness_between_outer_atoms_A": 9.5, "plane_at_the_interface_before_relaxing": "4 Ti and 4 Al", "strain_in_the_plane": "+3.3% and +1.5%"}, "shortest_distance_across": "1.94 Å, from the electrode's Al to the film's O"}, "definitions": "The permittivity is along the film's normal. For a film of thickness t, 1/C per area is t/(ε ε₀) plus this one interface's inverse capacitance, and a capacitor's other interface adds its own. t counts from where the film would begin if all its atoms had the density of its middle, and each Å by which that plane is moved into the film adds 11.29/ε m²/F. A negative value only means that the film acts thinner than t. The added oxide thickness is the same quantity in Å of SiO₂. The electrode's imperfect screening is included. A small part of that, the Fermi level's rise within its bands, was worked out from its levels outside the program. Here t counts from 1.08 Å above the electrode's highest atom. Our DFT code's own output counts t from the input's dielectric_boundary, midway between the two sides, and lacks that small part, so it prints another value.", "with_relaxed_ions": {"method": "r²SCAN+rVV10, on 5×3 k-points with 0.15 eV of Gaussian smearing. A charged sheet over the film draws in 3×10¹² electrons per cm², and the values come from a straight line through the potential's change in the film. The ions relax in its field, at 0 K, with the film free along its normal and in shear but clamped in its plane. Constant forces cancel those that the first relaxation left.", "program": "Our DFT code (PAW, 500 eV)", "known_error": "The permittivity was a median of 4% from measurements at room temperature, on 39 crystals, but four of the five measured above 30 came out 18 to 110% too high. The inverse capacitance failed its check, and in trials on about 40 stacks a thicker film, a tighter relaxation or an electrode's finer k-mesh moved it by up to 0.8 m²/F, but for one that then fell into another structure.", "warnings": ["Some of these results are doubtful; see the notes after them."], "errors_from_the_lines_bend_and_any_leak_alone": {"permittivity": 0.5, "inverse_capacitance_m2_per_F": 0.1}, "static_permittivity": 26.5, "inverse_interface_capacitance_m2_per_F": -0.1, "added_oxide_thickness_A": 0.0, "notes_on_the_results": {"warnings": ["The gate stack's results may be inaccurate because the permittivity varies by 2.0% near the middle of the film. Use a thicker film of one material."]}}, "with_frozen_ions": {"method": "r²SCAN+rVV10, on 5×3 k-points with 0.15 eV of Gaussian smearing. A charged sheet over the film draws in 3×10¹² electrons per cm², and the values come from a straight line through the potential's change in the film. The ions are frozen.", "program": "Our DFT code (PAW, 500 eV)", "known_error": "The permittivity was 5% too high on average, against 36 measured crystals. This inverse capacitance wasn't compared with measurements. A k-mesh twice as fine moved it by up to 0.3 m²/F on ten electrodes. VASP repeated it within 0.5 on five of the six stacks that had a value in both codes.", "warnings": ["Some of these results are doubtful; see the notes after them."], "errors_from_the_lines_bend_and_any_leak_alone": {"permittivity": 0.05, "inverse_capacitance_m2_per_F": 0.3}, "electronic_permittivity": 4.88, "inverse_interface_capacitance_m2_per_F": -3.7, "added_oxide_thickness_A": -1.3, "notes_on_the_results": {"warnings": ["The gate stack's results may be far off because 0.8% of the carriers leaked into the film. Try fewer carriers or a smaller smearing width. If the film atoms closest to the channel are conducting, move dielectric_boundary past them."]}}, "bulk_crystal": {"method": "The dielectric response of the film's bulk crystal in r²SCAN+rVV10, along the film's normal, at 0 K and in a fixed cell", "program": "our DFT code", "known_error": "Against measurements, the electronic value was 5% too high on average (41 crystals). The static one was a median of 5% off (43), but up to 60% too high where a mode is soft, and over three times too high in rutile.", "pressure_at_this_lattice_GPa": -0.3, "static_permittivity": 24.4, "electronic_permittivity": 4.86}, "structure": {"about": "As relaxed above. The first 120 atoms are the film's.", "cell_in_the_plane_A": [[5.009, 0.0], [0.0, 11.592]], "symbols": "O Zr O O Zr O O Ge O O Zr O O Zr O O Zr O O Ge O O Zr O O Zr O O Zr O O Ge O O Zr O O Zr O O Zr O O Ge O O Zr O O Zr O O Zr O O Ge O O Zr O O Zr O O Zr O O Ge O O Zr O O Zr O O Zr O O Ge O O Zr O O Zr O O Zr O O Ge O O Zr O O Zr O O Zr O O Ge O O Zr O O Zr O O Zr O O Ge O O Zr O Ti Al Ti Al Ti Al Ti Al Ti Al Ti Al Ti Al Ti Al Ti Al Ti Al Ti Al Ti Al Ti Al Ti Al Ti Al Ti Al Ti Al Ti Al Ti Al Ti Al", "positions_A": "4.01 5.14 38.96; 0.32 0.82 38.32; 0.98 2.65 38.64; 3.71 2.23 37.65; 5.00 4.06 37.61; 1.59 5.38 37.14; 1.44 0.68 36.67; 2.63 1.96 36.30; 1.50 3.19 35.73; 4.05 3.99 35.73; 2.52 5.27 35.21; 3.64 1.43 34.96; 0.98 0.98 34.17; 0.04 2.93 34.07; 1.00 4.86 33.91; 3.57 4.36 33.22; 2.53 0.57 32.93; 4.03 1.87 32.46; 1.45 2.71 32.36; 2.53 4.01 31.82; 1.46 5.31 31.26; 1.54 0.37 31.16; 0.02 1.65 30.69; 3.59 3.63 30.45; 1.00 3.16 29.73; 0.02 5.09 29.56; 3.51 1.23 29.38; 1.10 0.77 28.66; 2.52 2.74 28.43; 4.05 4.01 27.96; 1.46 4.87 27.88; 0.04 0.38 27.29; 3.98 1.68 26.72; 1.56 2.55 26.64; 0.01 3.81 26.17; 1.12 0.00 25.93; 1.01 5.32 25.24; 2.54 1.47 25.04; 3.52 3.39 24.84; 1.10 2.94 24.14; 2.50 4.90 23.91; 1.55 0.38 23.45; 3.97 1.26 23.28; 0.07 2.54 22.76; 4.02 3.83 22.15; 1.58 4.74 22.08; 2.54 0.26 21.67; 1.21 2.14 21.47; 3.52 1.66 20.50; 2.56 3.65 20.48; 3.61 5.53 20.26; 1.22 5.11 19.48; 0.08 1.05 19.26; 1.26 2.72 18.96; 3.76 3.48 18.62; 0.25 4.36 18.19; 1.76 0.29 18.00; 4.38 1.16 17.29; 2.56 2.14 17.35; 1.01 3.71 16.65; 1.50 10.93 38.96; 2.82 6.62 38.31; 3.48 8.45 38.63; 1.20 8.03 37.64; 2.49 9.86 37.61; 4.09 11.17 37.14; 3.94 6.48 36.67; 0.13 7.76 36.29; 4.01 8.99 35.73; 1.55 9.79 35.72; 5.02 11.06 35.21; 1.14 7.23 34.95; 3.49 6.78 34.16; 2.54 8.73 34.06; 3.51 10.65 33.90; 1.08 10.17 33.20; 0.03 6.37 32.93; 1.53 7.67 32.45; 3.95 8.52 32.35; 0.03 9.81 31.81; 3.97 11.12 31.25; 4.04 6.16 31.17; 2.54 7.45 30.68; 1.10 9.44 30.44; 3.51 8.97 29.71; 2.53 10.89 29.55; 1.00 7.02 29.40; 3.59 6.55 28.68; 0.03 8.53 28.42; 1.55 9.82 27.94; 3.97 10.68 27.84; 2.52 6.17 27.31; 1.45 7.47 26.76; 4.04 8.32 26.66; 2.54 9.63 26.16; 3.59 5.78 25.95; 3.53 11.13 25.18; 0.02 7.25 25.06; 1.00 9.18 24.91; 3.60 8.71 24.16; 0.04 10.67 23.88; 4.06 6.14 23.45; 1.47 7.01 23.40; 2.52 8.31 22.81; 1.42 9.60 22.29; 4.01 10.49 22.09; -0.01 5.98 21.66; 3.60 7.91 21.47; 1.01 7.48 20.73; 0.03 9.37 20.55; 1.06 11.28 20.43; 3.81 10.82 19.42; 2.50 7.04 19.38; 4.02 8.34 18.97; 1.49 9.17 18.81; 2.64 10.36 18.17; 4.63 5.81 17.34; 2.17 7.00 17.34; 0.30 7.78 17.45; 3.38 10.05 16.57; 1.19 2.69 6.11; 3.67 4.14 6.00; 4.58 2.69 8.35; 2.07 4.14 8.33; 2.99 2.71 10.59; 0.46 4.18 10.63; 1.35 2.73 12.82; 3.88 4.14 12.92; 4.74 2.64 15.25; 2.29 4.09 15.15; 1.19 5.59 6.11; 3.67 7.04 6.00; 4.58 5.59 8.35; 2.07 7.04 8.33; 2.94 5.60 10.63; 0.46 7.02 10.64; 1.43 5.59 13.03; 3.89 7.00 12.90; 4.64 5.61 15.30; 2.26 7.04 15.39; 1.19 8.49 6.11; 3.67 9.94 6.00; 4.58 8.49 8.35; 2.07 9.94 8.33; 2.97 8.48 10.62; 0.46 9.92 10.63; 1.45 8.46 12.92; 3.83 10.01 12.92; 4.69 8.61 15.02; 2.01 9.95 15.20; 1.19 11.39 6.11; 3.67 1.24 6.00; 4.58 11.39 8.35; 2.07 1.25 8.33; 2.97 11.38 10.64; 0.48 1.23 10.61; 1.27 11.33 12.88; 3.86 1.25 12.90; 4.63 11.56 15.51; 2.15 1.21 14.85"}, "run_times": ["structure search with the learned potential PET-MAD and D3 (160 atoms): 629 s on 16 vCPUs (AMD EPYC).", "r²SCAN+rVV10 relaxation of the stack in our DFT code (160 atoms): 816 s on 32 vCPUs (AMD EPYC).", "r²SCAN+rVV10 gating of the stack with frozen ions in our DFT code (160 atoms): 644 s on 32 vCPUs (AMD EPYC).", "r²SCAN+rVV10 gating of the stack with relaxed ions in our DFT code (160 atoms): 2,002 s on 60 vCPUs (Intel Xeon).", "r²SCAN+rVV10 dielectric response of the bulk crystal in our DFT code (12 atoms): 71 s on 16 vCPUs (AMD EPYC)."]}